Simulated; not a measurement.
{"formula": "Cs4SeF2", "space_group": "Cmcm", "property": "refractive index and optical absorption", "method": {"name": "r²SCAN+rVV10 by independent particles, moved to HSE06's gap, without excitons, local fields, phonons or spin–orbit coupling", "program": "dft", "known_error": "In our tests on 54 crystals with direct gaps over 1.2 eV, it missed the refractive index measured below the gap by 3% on average, while Abbe numbers were about a quarter too high, and absorption near the edge was often only half the measured."}, "notes": ["The onsets share the error of HSE06's gap. In our tests on 150 semiconductors to which it gave 1 to 4 eV, HSE06 missed the measured gap by 0.3 eV on average, and was up to about 1 eV too narrow in ionic ones.", "The remaining notes are on the crystal's structure and ground state.", "The gap in r²SCAN+rVV10 is typically 20 to 30% too narrow, by our tests."], "values": {"refractive_index_at_long_wavelengths": 1.81, "electronic_permittivity": 3.28, "refractive_index_at_589_nm": 1.88, "refractive_index_at_589_nm_by_polarisation": {"along a": 1.87, "along b": 1.9, "along c": 1.87}, "birefringence_at_long_wavelengths": 0.025, "birefringence_at_589_nm": 0.038, "abbe_number": 14, "onset_of_direct_absorption_at_1_per_μm_eV": 3.25, "onset_above_band_gap_eV": 0.3, "onset_of_direct_absorption_at_10_per_μm_eV": 3.88, "direct_absorption_at_589_nm_per_μm": 0, "efficiency_of_an_ideal_solar_cell_0.5_μm_thick_by_direct_absorption_percent": 3.2}, "structure": {"cell": {"a": 4.701, "b": 13.563, "c": 14.697}, "sites": [["Cs", "4a", 0, 0, 0], ["Cs", "4c", 0, 0.4258, 0.25], ["Cs", "8f", 0, 0.269, 0.6098], ["Se", "4c", 0, 0.1109, 0.25], ["F", "8f", 0, 0.3708, 0.0576]], "relaxed_in": "r²SCAN+rVV10", "starting_structure": "a calculated one from the Alexandria database"}, "ground_state": {"method": "r²SCAN+rVV10", "program": "dft", "energy_above_hull_meV_per_atom": 43, "magnetic_order": "none"}, "notes_on_the_results": {"notes": ["Every transition is moved up by 0.52 eV, which makes the least direct gap 2.97 eV, as in HSE06. The band gap in HSE06 is 2.95 eV, and without phonons nothing is absorbed between the two.", "The transition across r²SCAN+rVV10's least direct gap, at Γ, is weak: its Kane energy 2|p|²/m is 0.57 eV, as a mean over polarisations (1.7 along a, 0.00 along b and 0.00 along c). The first transition at that point whose mean Kane energy is 1 eV or more lies 0.37 eV higher.", "Some polarisation reaches 1 per μm at 3.00 eV, and at 3.34 eV all of them do, a spread of 0.34 eV. By axis, it is first reached at 3.00 eV along a, 3.34 eV along b and 3.29 eV along c.", "Up to 10 eV, the mean ε₂, smoothed by 0.1 eV, has peaks of 2.8 at 4.7 eV and 2.0 at 6.6 eV.", "Sunlight (AM1.5G) offers 2.1 mA/cm² above the band gap of 2.95 eV, of which a film 500 nm thick on a mirror, with no reflection at its front, absorbs 1.3. With only the radiative loss of a perfect absorber with that gap, a film's efficiency would be 3.2%."]}, "run_times": {"this_property": ["HSE06 single point with band energies (14 atoms, 24 k-points, bands at 4 k-points): 24 s on 16 vCPUs (Intel Xeon).", "r²SCAN+rVV10 single point with independent-particle optics (14 atoms, 40 k-points, 20-point k-mesh for the optics, 147 bands, k·p interpolation between the k-points): 30 s on 4 vCPUs (AMD EPYC).", "r²SCAN+rVV10 single point with independent-particle optics (14 atoms, 40 k-points, 1 k-point for the optics, 28 empty bands): 56 s on 4 vCPUs (Intel Xeon).", "Together these used 12 vCPU-minutes."]}}